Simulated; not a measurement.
{"formula": "(CS2)(S12)", "space_group": "R-3m", "property": "Bader charges", "method": {"name": "r²SCAN+rVV10, with Bader's analysis of the density", "program": "our DFT code", "known_error": "In our tests on over 100 crystals, our DFT code's and VASP's mean charges of an element differed by 0.01 e in the median, and by about 0.3 e at most, in perchlorates, where our DFT code's match a calculation with all the electrons."}, "notes": ["Sites are numbered by element in the order of the structure's list, and are given only where an element's atoms differ by 0.05 e or more.", "A Bader charge is not an oxidation state: in a salt it's usually smaller, and in an alloy it also counts how the atoms share the space.", "Our own script averages the atoms' charges, and gives any maximum of the density on a bond between two like atoms of a non-metal or metalloid to those atoms.", "The remaining notes are on the crystal's structure and ground state.", "In a crystal of molecules, the gap in r²SCAN+rVV10 was typically 35 to 45% narrower than by G₀W₀ in our tests."], "values": {"mean_charges_e": {"C": -1.28, "S": 0.09}, "charges_of_unlike_sites_e": {"S1": 0.65, "S2": -0.01, "S3": 0.0}, "mean_basin_volumes_Å3": {"C": 17.0, "S": 26.0}}, "structure": {"cell": {"a": 10.688, "c": 11.537}, "sites": [["C", "3a", 0, 0, 0], ["S", "6c", 0, 0, 0.1347], ["S", "18g", 0.3091, 0, 0.5], ["S", "18h", 0.1299, 0.8701, 0.5991]], "relaxed_in": "r²SCAN+rVV10", "starting_structure": "a measured one from the Crystallography Open Database"}, "ground_state": {"method": "r²SCAN+rVV10", "program": "our DFT code", "energy_above_hull_meV_per_atom": 65, "magnetic_order": "none"}, "run_times": {"this_property": ["Our DFT code, r²SCAN+rVV10 single point with Bader charges (15 atoms, 5×5×5 k-mesh): 21 s on 4 vCPUs (AMD EPYC)."]}}